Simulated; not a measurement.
{"formula": "LiPdRhF6", "space_group": "P-31c", "property": "magnetic ground state among collinear orders", "method": {"name": "r²SCAN", "program": "dft", "known_error": "On insulators without a U in our tests, it told rightly whether a magnet has a net moment or is an antiferromagnet in 124 of 135, missed measured ordered moments by 0.4 μB on average, and gave an order to 9 of 22 that really have none. Its competing phases and elements may have used any of our builds. Put on one zero, their energies agreed within 0.13 meV per atom in nine of ten, but about one magnetic run in fifty ended in another state."}, "notes": ["The moments are spins alone, and a site's is that within a sphere whose radius is about 0.4 of its atom's shortest bond."], "caution": "Some of these results are doubtful; see the notes after them.", "structure": {"cell": {"a": 5.126, "c": 9.314}, "sites": [["Li", "2c", "1/3", "2/3", 0.25], ["Pd", "2b", 0, 0, 0], ["Rh", "2d", "2/3", "1/3", 0.25], ["F", "12i", 0.0025, 0.3509, 0.6339]], "relaxed_in": "r²SCAN", "starting_structure": "a calculated one from the Alexandria database"}, "values": {"magnetic_order": "antiferromagnetic", "kind_of_order_is_decided_in_this_method": true, "net_moment_μB_per_formula_unit": 0.0, "site_moments_μB": {"Pd": [1.39, -1.39], "F": [0.06, -0.06]}, "list_of_orders": [{"order": "the ground state's order (spins opposed in all of the Pd–Pd pairs at 4.66 Å and none at 5.13 Å)", "energy_meV_per_magnetic_atom": -21}, {"order": "spins opposed in half of the Pd–Pd pairs at 4.66 Å and 2/3 at 5.13 Å", "energy_meV_per_magnetic_atom": -10.6}, {"order": "spins opposed in half of the Pd–Pd pairs at 4.66 Å and none at 5.13 Å", "energy_meV_per_magnetic_atom": -10.5}, {"order": "spins opposed in none of the Pd–Pd pairs at 4.66 Å and 2/3 at 5.13 Å", "energy_meV_per_magnetic_atom": -8.3}, {"order": "parallel spins", "energy_meV_per_magnetic_atom": 0}]}, "ground_state": {"method": "r²SCAN", "program": "dft", "energy_above_hull_meV_per_atom": 0}, "notes_on_the_results": {"notes": ["By their coarse meshes of k-points, the list's energies can be several meV off.", "Spins are opposed in all of the Pd–Pd pairs at 4.66 Å and in none at 5.13 Å. The spins form alternating (001) layers, 4.7 Å apart.", "This is the lowest state found from eight collinear starts. The list's distances and energies, per Pd, are from rougher runs with fewer k-points, on the structure relaxed from parallel spins. With the full k-points, and relaxed only where that promised a gain, this state lies 21 meV per Pd below parallel spins. Relaxing this order promised next to no gain, so its structure is the one to which the parallel start relaxed. The list leaves out further states, from −5.1 up.", "Without a U, the gap in r²SCAN of a compound with moments on an open d shell can be several times too narrow."]}}